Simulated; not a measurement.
{"formula": "C13H16N4PtS4", "space_group": "P-1", "property": "Bader charges", "method": {"name": "r²SCAN+rVV10, with Bader's analysis of the density", "program": "our DFT code", "known_error": "In our tests on over 100 crystals, our DFT code's and VASP's mean charges of an element differed by 0.01 e in the median, and by about 0.3 e at most, in perchlorates, where our DFT code's match a calculation with all the electrons."}, "notes": ["Sites are numbered by element in the order of the structure's list, and are given only where an element's atoms differ by 0.05 e or more.", "A Bader charge is not an oxidation state: in a salt it's usually smaller, and in an alloy it also counts how the atoms share the space.", "Our own script averages the atoms' charges, and gives any maximum of the density on a bond between two like atoms of a non-metal or metalloid to those atoms.", "The values leave out spin–orbit coupling."], "caution": "The crystal's structure or ground state is in some doubt; see the notes after the results.", "structure": {"cell": {"a": 8.559, "b": 10.27, "c": 10.448, "alpha": 88.83, "beta": 76.39, "gamma": 69.63}, "sites": [["N", "2i", 0.0362, 0.0801, 0.3603], ["N", "2i", 0.1061, 0.665, 0.2759], ["N", "2i", 0.3506, 0.8076, 0.2505], ["N", "2i", 0.4467, 0.7276, 0.6658], ["H", "2i", 0.006, 0.48, 0.6582], ["H", "2i", 0.0936, 0.3069, 0.4653], ["H", "2i", 0.1189, 0.3525, 0.7498], ["H", "2i", 0.1668, 0.8367, 0.4282], ["H", "2i", 0.1936, 0.1718, 0.5576], ["H", "2i", 0.2787, 0.305, 0.5136], ["H", "2i", 0.2574, 0.4672, 0.3109], ["H", "2i", 0.2622, 0.6057, 0.4984], ["H", "2i", 0.3659, 0.554, 0.1974], ["H", "2i", 0.3762, 0.8069, 0.4431], ["H", "2i", 0.3709, 0.0731, 0.2129], ["H", "2i", 0.3945, 0.0173, 0.3708], ["H", "2i", 0.4036, 0.2213, 0.7377], ["H", "2i", 0.4678, 0.5583, 0.3896], ["H", "2i", 0.4272, 0.9747, 0.7492], ["H", "2i", 0.4454, 0.1657, 0.8903], ["Pt", "1a", 0, 0, 0], ["Pt", "1c", 0, 0.5, 0], ["C", "2i", -0.0023, 0.8313, 0.7104], ["C", "2i", 0.0356, 0.723, 0.7957], ["C", "2i", 0.0492, 0.3688, 0.672], ["C", "2i", 0.0964, 0.7785, 0.2104], ["C", "2i", 0.1599, 0.2831, 0.5449], ["C", "2i", 0.2023, 0.6579, 0.8064], ["C", "2i", 0.247, 0.8235, 0.1711], ["C", "2i", 0.272, 0.5673, 0.2918], ["C", "2i", 0.3015, 0.7735, 0.3884], ["C", "2i", 0.332, 0.6194, 0.3999], ["C", "2i", 0.335, 0.6985, 0.7307], ["C", "2i", 0.4564, 0.0005, 0.2656], ["C", "2i", 0.5013, 0.8506, 0.2162], ["S", "2i", 0.0862, 0.126, 0.8337], ["S", "2i", 0.1352, 0.3213, 0.116], ["S", "2i", 0.2587, 0.5259, 0.9115], ["S", "2i", 0.2762, 0.9007, 0.0255]], "relaxed_in": "r²SCAN+rVV10", "starting_structure": "a measured one from the Crystallography Open Database"}, "values": {"mean_charges_e": {"N": -1.26, "H": 0.05, "Pt": 0.28, "C": 0.29, "S": 0.03}, "charges_of_unlike_sites_e": {"H1": 0.05, "H2": 0.01, "H3": 0.08, "H4": 0.11, "H5": 0.04, "H6": 0.05, "H7": 0.09, "H8": 0.02, "H9": 0.07, "H10": 0.08, "H11": 0.04, "H12": 0.02, "H13": 0.04, "H14": 0.04, "H15": 0.05, "H16": 0.07, "Pt1": 0.31, "Pt2": 0.25, "C1": 0.91, "C2": -0.04, "C3": 0.32, "C4": 0.36, "C5": -0.03, "C6": -0.04, "C7": 0.42, "C8": 0.32, "C9": 0.3, "C10": 0.03, "C11": 0.91, "C12": -0.01, "C13": 0.32, "S1": 0.17, "S2": -0.07, "S3": -0.09, "S4": 0.11}, "mean_basin_volumes_Å3": {"N": 15.7, "H": 6.4, "Pt": 21.4, "C": 8.8, "S": 26.3}}, "ground_state": {"method": "r²SCAN+rVV10", "program": "our DFT code", "energy_above_hull_meV_per_atom": 233, "magnetic_order": "none"}, "notes_on_the_results": {"notes": ["The basins leave out 3% of the cell, where the density is under 0.001 electrons per bohr³.", "The remaining notes are on the crystal's structure and ground state.", "Its volume ends 5% smaller than in the measured structure from which it began. The calculation leaves out thermal and zero-point expansion.", "In r²SCAN+rVV10, a gap as narrow as this crystal's is often half the real one, or less."]}, "run_times": {"this_property": ["Our DFT code, r²SCAN+rVV10 single point with Bader charges (76 atoms, 60 k-points): 43 s on 16 vCPUs (AMD EPYC)."]}}